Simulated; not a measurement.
{"reaction": "MoCp(CO)2(NO) → Mo(CO)2(NO) + Cp", "what": "Loss of Cp from dicarbonyl(cyclopentadienyl)(nitrosyl)molybdenum as a radical, in the gas", "ligands": {"Cp": "cyclopentadienyl", "CO": "carbonyl", "NO": "nitrosyl"}, "about": "Each species is calculated as one uncharged molecule in vacuum, in its lowest form found, whatever its form in a real solid, liquid or vapour. Molecules are chosen to fill series, and some have never been made.", "series": ["Loss of Cp from MCp(CO)2(NO) as a radical, in the gas", "Loss of X from Mo(CO)2(NO)X as a radical, in the gas"], "method": {"program": "Our DFT code, in Gaussian basis sets, with all electrons and scalar relativity (X2C).", "structures": "Shapes, conformers and spins were searched with the learned potential OrbMol-v2. The lowest few of each spin were then relaxed in PBE0-D3(BJ), which also gave the harmonic vibrations. That used x2c-TZVPPall on C and H, and the energies' basis on other atoms.", "energies": "Single points on those structures, each with a search for lower electronic states, in x2c-TZVPPall (quadruple zeta from K on) with added diffuse functions, and with no counterpoise correction. Open shells are unrestricted, and so is a singlet where that lowers it. Each species has the spin that is lowest in ωB97M-V, which is the main method. ωB97M(2) is a double hybrid. Its second-order term can fail badly for a partly filled d shell, above all in the first row.", "CCSD(T)": "On restricted Hartree–Fock orbitals, in x2c-TZVPPall, plus MP2's change on going to x2c-QZVPPall with added diffuse functions. Hf to Hg instead have cc-pwCVTZ-PP and cc-pwCVQZ-PP, with core potentials. The valence is correlated, with any shells just under it, and the rest is frozen. It isn't extrapolated to a complete basis. Where CCSD(T)'s reference wasn't Hartree–Fock's lowest determinant, both runs of MP2 kept that reference, by maximum overlap. ", "ωB97M-V in PySCF": "A repeat in a second code, PySCF, on the same structures, in def2-TZVPPD, which has core potentials beyond Kr and otherwise no relativity.", "thermal_terms": "An ideal gas at 1 bar, of rigid rotors with PBE0-D3(BJ)'s unscaled harmonic vibrations. The entropy of modes under about 100 cm⁻¹ is damped by Grimme's formula. Only one conformer counts, so entropies and free energies of floppy molecules are rough. All the methods share these terms, and the spin–orbit shift.", "charges_and_bond_orders": "Intrinsic charges and spin populations come from our DFT code's own form of intrinsic atomic orbitals, and bond orders are Wiberg–Mayer indices in similar orbitals.", "spin_orbit_coupling": "Its shift is that of self-consistent two-component PBE0, in a triple-zeta basis with spin–orbit core potentials on heavy atoms. A light degenerate radical has its first-order lowering instead, and a free F, Cl or Br atom has its hydride's shift plus that lowering (an atom's from our DFT code's built-in PBE atom)."}, "check_against_measurements": "This reaction counts as unchecked, as the check had too few cases like it. On 30 measured transition metals' bond enthalpies (nearly all to F, Cl or methyl, and none of them to Zr or Hf), ωB97M-V is off by a mean of 18 kJ/mol (4.8%), and passes the marks that were set beforehand.", "check_of_the_search": "Of 139 random reactions that were searched again, with 2.5 times the effort and other random starts, 0 of 263 species and 2 of 32 saddles came out over 4 kJ/mol lower. The largest fall in a barrier was 41 kJ/mol (13%). The reaction enthalpies moved by a mean of 0.1 kJ/mol (0.04%). That leaves out 1 whose repeat hadn't ended.", "doubts": ["Some of these results are doubtful; see the notes after them."], "products_less_reactants": {"enthalpy_at_298_K_kJ_per_mol": {"ωB97M-V": 501.9, "PBE0-D3(BJ)": 484.1, "r²SCAN-D4": 471.7, "ωB97M(2)": 539.2, "CCSD(T)": 517.7, "ωB97M-V in PySCF": 507.7}, "agreement": "The 6 values agree on its sign. They span 67 kJ/mol, or 13% of ωB97M-V's.", "its_parts_kJ_per_mol": {"ωB97M-V electronic energy": 518.8, "spin–orbit shift": -0.4, "PBE0-D3(BJ) zero-point energy": -21.1, "heating to 298 K": 4.6}, "PBE0-D3(BJ)_entropy_at_298_K_J_per_mol_K": 214, "ωB97M-V_Gibbs_energy_at_1_bar_kJ_per_mol": {"298 K": 438, "500 K": 393, "700 K": 349}, "D3(BJ)_dispersion's_part_of_PBE0's_value_kJ_per_mol": 16.5}, "the_broken_bond_in_PBE0-D3(BJ)": {"ligand": "Cp", "binds": "by 5 of its 5 possible donor atoms", "distances_Å": {"Mo–C": [2.339, 2.359, 2.359, 2.384, 2.385]}, "sum_of_those_bonds'_orders": 1.08, "ligand's_intrinsic_charge_e": -0.32, "ligand's_Bader_charge_e": -0.37, "electronic_energy_to_part_the_unrelaxed_fragments_kJ_per_mol": 554, "their_relaxation_afterwards_kJ_per_mol": {"the rest": -36, "the ligand": -16}}, "ceilings_on_the_rate": {"method": "A rough ceiling, as no path was searched: the equilibrium constant, times the rate at which the two products would rejoin if every collision of hard spheres 5 Å across did so, and at most kT/h. A barrier to rejoining, a change of spin or the need to line up makes the real rate lower, perhaps by powers of ten. It's the forward rate alone, in the high-pressure limit, so a small molecule at a reactor's pressure can be far slower, and a surface far faster. The rates aren't checked against measurements, and an error of 10 kJ/mol changes one 8-fold at 300 °C. The methods share their entropies, whose error can be tenfold too, and isn't in the spread.", "200 °C": {"log10_of_the_rate_per_s": {"PBE0-D3(BJ)": -32.4, "r²SCAN-D4": -31.0, "ωB97M(2)": -38.5, "CCSD(T)": -36.1}, "spread_across_methods_in_powers_of_ten": 7.4, "in_ωB97M-V": {"set_by": "the products' parting", "ΔH_kJ_per_mol": 502, "log10_of_the_prefactor_of_exp(−ΔH/RT)_per_s": 21.1}}, "300 °C": {"log10_of_the_rate_per_s": {"PBE0-D3(BJ)": -23.0, "r²SCAN-D4": -21.9, "ωB97M(2)": -28.1, "CCSD(T)": -26.1}, "spread_across_methods_in_powers_of_ten": 6.2, "in_ωB97M-V": {"set_by": "the products' parting", "ΔH_kJ_per_mol": 501, "log10_of_the_prefactor_of_exp(−ΔH/RT)_per_s": 21.0}}, "400 °C": {"log10_of_the_rate_per_s": {"PBE0-D3(BJ)": -16.5, "r²SCAN-D4": -15.5, "ωB97M(2)": -20.8, "CCSD(T)": -19.1}, "spread_across_methods_in_powers_of_ten": 5.2, "in_ωB97M-V": {"set_by": "the products' parting", "ΔH_kJ_per_mol": 500, "log10_of_the_prefactor_of_exp(−ΔH/RT)_per_s": 21.0}}}, "species": [{"species": "MoCp(CO)2(NO)", "name": "dicarbonyl(cyclopentadienyl)(nitrosyl)molybdenum", "formula": "C7H5MoNO3", "spin": "singlet", "spins_tried": ["singlet", "triplet", "quintet"], "starts_relaxed": {"by the learned potential": 38, "by DFT, until clearly higher": 5}, "in_PBE0-D3(BJ)": {"bonds_to_the_centre": [{"ligand": "Cp", "count": 1, "binds": "by 5 of its 5 possible donor atoms", "distances_Å": {"Mo–C": [2.339, 2.359, 2.359, 2.384, 2.385]}, "sum_of_those_bonds'_orders": 1.08, "ligand's_intrinsic_charge_e": -0.32}, {"ligand": "CO", "count": 2, "distances_Å": {"Mo–C": 1.977}, "bond_order": 1.02, "relaxed_force_constant_N_per_m": 272, "ligand's_intrinsic_charge_e": -0.07}, {"ligand": "NO", "count": 1, "distances_Å": {"Mo–N": 1.797}, "bond_order": 1.52, "relaxed_force_constant_N_per_m": 526, "ligand's_intrinsic_charge_e": -0.14}], "angles_degrees": {"C–Mo–C": [89], "C–Mo–Cp": [122], "C–Mo–N": [91], "Cp–Mo–N": [131]}, "centre's_charge_e": {"intrinsic": 0.6, "Bader": 1.44}, "dipole_moment_D": 3.78, "highest_filled_level_eV": -6.37, "orbital_gap_eV": 4.58, "zero_point_energy_kJ_per_mol": 288.8, "entropy_at_298_K_J_per_mol_K": 442, "strongest_harmonic_infrared_bands_[cm⁻¹,km/mol]": [[482, 63], [816, 60], [1830, 1340], [2050, 1167], [2115, 762]], "atoms_Å": "Mo 0.000 0.000 0.000; C -2.308 0.378 -0.038; C -1.966 -0.194 -1.289; C -1.129 0.734 -1.968; C -0.958 1.861 -1.142; C -1.687 1.648 0.060; H -2.939 -0.075 0.712; H -2.301 -1.145 -1.670; H -0.695 0.595 -2.946; H -0.371 2.735 -1.379; H -1.773 2.341 0.882; C 1.225 -1.181 -1.008; O 1.905 -1.875 -1.610; C 1.570 1.037 0.610; O 2.456 1.662 0.972; N 0.107 -1.067 1.442; O 0.120 -1.752 2.380"}}, {"species": "Mo(CO)2(NO)", "name": "dicarbonyl(nitrosyl)molybdenum", "formula": "C2MoNO3", "spin": "doublet", "⟨S²⟩_in_ωB97M-V": 0.79, "spins_tried": ["doublet", "quartet"], "starts_relaxed": {"by the learned potential": 34, "by DFT, until clearly higher": 13}, "in_PBE0-D3(BJ)": {"bonds_to_the_centre": [{"ligand": "CO", "count": 2, "distances_Å": {"Mo–C": 1.928}, "bond_order": 1.25, "relaxed_force_constant_N_per_m": 271, "ligand's_intrinsic_charge_e": -0.14}, {"ligand": "NO", "count": 1, "distances_Å": {"Mo–N": 1.791}, "bond_order": 1.56, "relaxed_force_constant_N_per_m": 453, "ligand's_intrinsic_charge_e": -0.2}], "angles_degrees": {"C–Mo–C": [83], "C–Mo–N": [91, 98]}, "centre's_charge_e": {"intrinsic": 0.41, "Bader": 1.18}, "centre's_intrinsic_spin_population": 0.3, "dipole_moment_D": 5.1, "highest_filled_level_eV": -5.39, "orbital_gap_eV": 2.53, "zero_point_energy_kJ_per_mol": 62.4, "entropy_at_298_K_J_per_mol_K": 371, "strongest_harmonic_infrared_bands_[cm⁻¹,km/mol]": [[494, 45], [598, 7], [1780, 1287], [1995, 1259], [2076, 725]], "atoms_Å": "Mo 0.000 0.000 0.000; C 1.695 -0.723 -0.566; O 2.738 -1.161 -0.782; C 1.045 1.572 0.363; O 1.696 2.487 0.605; N 0.067 -0.492 1.721; O 0.404 -0.795 2.799"}}, {"species": "Cp", "name": "cyclopentadienyl radical", "formula": "C5H5", "smiles": "[CH]1C=CC=C1", "spin": "doublet", "⟨S²⟩_in_ωB97M-V": 0.767}], "notes_on_the_results": {"doubts": ["The reaction energy by ωB97M(2) lies 37 kJ/mol outside the range of ωB97M-V, PBE0-D3(BJ) and r²SCAN-D4. Either side may be wrong, as where one determinant describes a species badly.", "CCSD(T) is unsure for Mo(CO)2(NO), whose T1 diagnostic is 0.048.", "Our DFT code warned of Mo(CO)2(NO) in CCSD(T) (reference not lowest), so that method's value is less sure."]}, "run_times": ["search over shapes, conformers and spins, with the learned potential OrbMol-v2, 3 runs (7 to 17 atoms): 20 to 152 s each on 4 vCPUs (AMD EPYC).", "PBE0-D3(BJ) relaxations and vibrations, in our DFT code (17 atoms): 826 s on 8 vCPUs (AMD EPYC).", "single points in four functionals, with PBE0's charges and bond orders, in our DFT code (17 atoms): 209 s on 8 vCPUs (AMD EPYC).", "PBE0-D3(BJ) relaxations and vibrations, in our DFT code, 2 runs (7 to 10 atoms): 28 to 2,492 s each on 4 vCPUs (AMD EPYC).", "single points in four functionals, with PBE0's charges and bond orders, in our DFT code, 2 runs (7 to 10 atoms): 54 to 97 s each on 4 vCPUs (AMD EPYC).", "PBE0 single points without and with spin–orbit coupling, in our DFT code (17 atoms): 19 s on 8 vCPUs (AMD EPYC).", "CCSD(T) in a triple-zeta basis, and MP2 in a quadruple-zeta one, in our DFT code (17 atoms): 619 s on 32 vCPUs (AMD EPYC).", "PBE0 single points without and with spin–orbit coupling, in our DFT code, 2 runs (7 to 10 atoms): 14 to 39 s each on 4 vCPUs (AMD EPYC).", "CCSD(T) in a triple-zeta basis, and MP2 in a quadruple-zeta one, in our DFT code, 2 runs (7 atoms): 655 to 914 s each on 16 vCPUs (AMD EPYC).", "CCSD(T) in a triple-zeta basis, and MP2 in a quadruple-zeta one, in our DFT code (10 atoms): 66 s on 8 vCPUs (AMD EPYC).", "PBE0-D3(BJ) single points of the two unrelaxed fragments, in our DFT code (7 atoms): 17 s on 8 vCPUs (AMD EPYC)."]}